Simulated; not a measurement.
{"fragment": "CH2N", "formula": "CH2N", "face": "PtSi(011)", "about": "Part of a network of reactions for the thermal atomic layer deposition of PtSi on itself. The slab was cut from the crystal at rev-vdW-DF2's lattice (a = 5.657, b = 3.626, c = 5.967 Å), and is 8.2 Å thick, with its lowest 50% of atoms held and Si outermost. In rev-vdW-DF2 it had the lowest surface energy of 37 endings of 9 low-index faces that aren't polar, each in its smallest cell, at chemical potentials midway between those of the film's equilibria with its two neighbouring solids. In rev-vdW-DF2's tests of this slab with Cl, CO and an adatom, a finer k-mesh than the energies' moved an energy of adsorption by up to 0.02 eV (1.4%), and more held layers by 0.11 eV (9.7%), where the percentages are of those energies' mean size.", "method": "Plane-wave PAW DFT. rev-vdW-DF2 made the structures and vibrations, from starts that learned potentials proposed, and r²SCAN+rVV10, optB88-vdW and RPBE are single points on those structures. optB88-vdW is close kin to rev-vdW-DF2, so their agreement shows little, and RPBE has no dispersion, so it binds large fragments too weakly. A star marks what is adsorbed. Each fragment is alone in its cell on a clean face, where a film that grows is crowded and rough. Energies are electronic, with no zero-point energy unless they say so. The slab is Pt48Si48, with its lowest 48 atoms held, in a cell of 1.58 nm² by 25 Å, with a dipole correction. Its k-mesh is 2×2 shifted for structures and 2×2 shifted for energies, which are extrapolated from a Gaussian smearing of 0.2 eV. Each energy had a search for lower electronic states. rev-vdW-DF2's also tested for a magnet, and the other methods have spin only where it found one. Free molecules and solids were relaxed in rev-vdW-DF2 too, in cells and meshes of their own, and each method has one cutoff for them and the slab. Atoms count as bonded within 1.22 times the sum of their covalent radii plus 0.1 Å, and hollows of different stacking aren't told apart. Wavenumbers are with the slab held still, so by the reduced mass the stretch of a bond to one of its atoms is too low, by up to about half where that atom is much the lighter.", "search": "The learned potential PET-MAD relaxed 40 starts, which were made by docking it at random sites. It then tried 16 changes to the lowest. Another learned potential relaxed 96 more starts. DFT relaxed 5 of the proposed structures.", "known_errors": ["Against 9 binding energies of H, O and small molecules on Ru, Rh and Ir, derived from measurements, the mean absolute error was 0.33 eV (29% of the mean size) in rev-vdW-DF2, 0.49 (43%) in r²SCAN+rVV10, 0.33 (29%) in optB88-vdW and 0.29 (25%) in RPBE. In rev-vdW-DF2, all of them were too strong. RPBE's error is mostly that of NH₃ and two alkanes, which it binds too weakly or not at all. In rev-vdW-DF2, 7 differences between them of over 0.2 eV (0.61 on average) were 25% off, and 100% had the right sign. So rev-vdW-DF2 missed our pass mark (0.2 eV and 25%, with differences under 50% off and 85% right in sign). Trends between faces are barely tested. No measured case had a halogen, a precursor or a large ligand, or was on Mo or a compound.", "A random 75 early fragments were searched again, about three times as hard and from another seed. In rev-vdW-DF2 that found a state over 0.1 eV lower (3% of a mean formation energy) in 6 of them, by at most 0.8 eV. The larger ones among them had had about 50 to 65 starts on PET-MAD, where later ones have 112."], "first_starts_that_became_something_else_on_PET-MAD": {"HCN* + H*": 1}, "formation_energy_eV": {"reaction": "CH4(g) + NH3(g) → CH2N* + 2.5 H2(g)", "rev-vdW-DF2": 1.27, "r²SCAN+rVV10": 1.37, "optB88-vdW": 1.16, "RPBE": 1.72, "range": "0.56 eV, 41% of their mean size (0.21 eV without RPBE)", "signs": "agree"}, "in_rev-vdW-DF2": {"bonded": "N to 1 Si", "bonds_to_the_slab_Å": {"N4–Si(s)": [1.73]}, "own_bonds_Å": {"C1–H2": 1.1, "C1–H3": 1.11, "C1–N4": 1.27}, "bader_charge_e": -0.73, "bader_charges_e": {"C1": 0.73, "H2": 0.05, "H3": 0.04, "N4": -1.55}, "work_function_eV": {"clean": 5.07, "with_it": 4.87}, "largest_move_of_a_slab_atom_Å": 0.06, "structure_Å": "C1 0.00 0.00 2.32; H2 -0.06 -0.09 3.42; H3 1.01 -0.10 1.87; N4 -1.06 0.20 1.65; Si(s) -1.29 0.43 -0.05"}, "run_times": ["a search for a fragment's poses with the learned potential PET-MAD (100 atoms): 424 s on 16 vCPUs (Intel Xeon).", "relaxations with a learned potential, and not DFT (100 atoms): 14 s on one shared H100.", "rev-vdW-DF2 relaxation of a slab, 6 runs (96 to 100 atoms): 43 to 459 s each on 16 vCPUs (AMD EPYC, Intel Xeon).", "rev-vdW-DF2 single point on a slab, with a search for lower electronic states, 3 runs (96 to 100 atoms): 25 to 615 s each on 16 vCPUs (AMD EPYC, Intel Xeon).", "r²SCAN+rVV10 single point on a slab, with a search for lower electronic states, 2 runs (96 to 100 atoms): 137 to 359 s each on 16 vCPUs (AMD EPYC, Intel Xeon).", "optB88-vdW single point on a slab, with a search for lower electronic states, 2 runs (96 to 100 atoms): 42 to 150 s each on 16 vCPUs (AMD EPYC, Intel Xeon).", "RPBE single point on a slab, with a search for lower electronic states, 2 runs (96 to 100 atoms): 25 to 49 s each on 16 vCPUs (AMD EPYC).", "rev-vdW-DF2 force constants of an adsorbate by finite differences in the DFT code (100 atoms): 1,814 s on 16 vCPUs (Intel Xeon)."]}